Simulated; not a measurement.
{"formula": "PtAsP", "space_group": "P2_13", "property": "surface energy and band edges", "of": {"face": "(1 0 0)", "termination": "AsP, with Pt at 0.61 Å beneath it as cut"}, "method": {"name": "r²SCAN on a slab, with HSE06 for the band edges that are marked so", "program": "dft", "known_error": "In our tests on ten faces, ionisation energies were on average 0.4 eV off in HSE06 and 0.8 in r²SCAN, and up to 1.1 and 1.7 too low (MgO), and seven faces' affinities 0.3 and 0.4 eV off on average, and up to 0.9 and 1.2; the surface energy is untested."}, "notes": ["The band edges are the crystal's own, and leave out the face's states in the gap.", "The cut breaks 5.8 Pt–As (2.50 Å) and 5.8 Pt–P (2.41 Å) bonds per nm², for the two new faces together.", "The slab is bare and stoichiometric. A learned potential (PET-OMat) chose its cut and starting positions, from which r²SCAN relaxed it, with its middle held. A reconstruction may have been missed.", "The values leave out spin–orbit coupling."], "caution": "Some of these results are doubtful; see the notes after them.", "structure": {"cell": {"a": 5.866}, "sites": [["Pt", "4a", 0.2591, 0.2591, 0.2591], ["As", "4a", 0.636, 0.636, 0.636], ["P", "4a", 0.8628, 0.8628, 0.8628]], "relaxed_in": "r²SCAN", "starting_structure": "a calculated one from the Materials Project", "slab": {"atoms": 36, "thickness_A": 17.6, "surface_cell": {"a": 5.87, "b": 5.87, "gamma": 90.0}}}, "values": {"surface_energy_J_per_m2": 1.41, "ionisation_energy_eV": 5.57, "electron_affinity_eV": 4.76, "ionisation_energy_hse06_eV": 5.73, "electron_affinity_hse06_eV": 4.61, "gap_at_face_eV": 0.13, "filled_surface_states_above_valence_top_eV": 0.3, "empty_surface_states_below_conduction_bottom_eV": 0.38, "tensile_surface_stress_averaged_over_directions_N_per_m": -0.9, "outer_atoms_move_out_from_slab_middle_A": {"P": -0.14, "As": -0.01}}, "ground_state": {"method": "r²SCAN", "program": "dft", "energy_above_hull_meV_per_atom": 17, "magnetic_order": "none"}, "notes_on_the_results": {"notes": ["The final run, on a finer mesh than the relaxation's, leaves forces of up to 0.09 eV/Å, so the moves are rough.", "The remaining notes are on the crystal's structure and ground state.", "At its size, the gap in r²SCAN is typically 20 to 40% too narrow, by our tests, and can be under half the real one."]}, "run_times": {"this_property": ["The learned potential PET-OMat, first guess at the structure, which DFT may not use (12 atoms): 10 s on 4 vCPUs (AMD EPYC).", "The learned potential PET-OMat, screening and relaxations of candidate slabs, 4 runs (at most 128 atoms): from 53 s (1 face) to 4.9 min (8 faces) on 16 vCPUs, summing to 9.1 min.", "r²SCAN relaxation in a fixed cell (24 atoms, 16 k-points, cell with vacuum, 5 steps): 77 s on 4 vCPUs (Intel Xeon Platinum 8488C).", "r²SCAN relaxation in a fixed cell, 9 runs (cell with vacuum): from 21 s (36 atoms, 16 k-points, 5 steps) to 2.9 min (48 atoms, 21 k-points, 6 steps) on 16 vCPUs, summing to 14 min.", "r²SCAN single point, 13 runs: from 19 s (12 atoms, 150 k-points) to 5.5 min (72 atoms, 15 k-points, cell with vacuum) on 4 vCPUs, summing to 24 min.", "r²SCAN single point, 12 runs: from 24 s (48 atoms, 8 k-points, cell with vacuum) to 8.9 min (144 atoms, 28 k-points, cell with vacuum) on 16 vCPUs, summing to 28 min.", "r²SCAN single point (48 atoms, 50 k-points, cell with vacuum): 7 s on one H100 GPU.", "r²SCAN single point with band energies, 4 runs (cell with vacuum): from 52 s (36 atoms, 25 k-points, bands at 28 k-points) to 4.6 min (60 atoms, 20 k-points, bands at 22 k-points) on 16 vCPUs, summing to 13 min.", "r²SCAN single point with band energies (12 atoms, 5×5×5 k-mesh, bands at 1 k-point): 10 s on 4 vCPUs (Intel Xeon Platinum 8488C).", "HSE06 single point with band energies (12 atoms, 5×5×5 k-mesh, bands at 6 k-points): 57 s on 16 vCPUs (AMD EPYC).", "HSE06 single point, 4 runs (cell with vacuum): from 34 s (24 atoms, 9 k-points) to 5.5 min (48 atoms, 8 k-points) on 16 vCPUs (AMD EPYC), summing to 11 min.", "Together these used 22 vCPU-hours and 7 s of an H100.", "These runs were for 6 cuts of its faces together."]}}